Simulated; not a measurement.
{"formula": "Ba5CrN5", "space_group": "C2/m", "property": "dielectric response", "method": {"name": "r²SCAN perturbation theory for the field, and r²SCAN+rVV10 finite displacements for the vibrations, at 0 K", "program": "dft", "known_error": "In our tests against measurements, in r²SCAN, electronic permittivities over 5, in transition metals' compounds, were typically 16% too high (12 crystals), and static ones from 20 to 40 were 16% off (20, mostly measured at room temperature)."}, "notes": ["The indices and the reflectance, at normal incidence, hold well below the gap and above the vibrations, and the polarisability is by Clausius and Mossotti's relation. A single permittivity is a mean over directions, and the single index and the reflectance follow from the mean electronic permittivity. The principal indices are listed lowest first, and the birefringence is their spread.", "Tensors have x along a and y in the plane of a and b, and a Born tensor is that of the atom at its site's listed position, with a row for each direction of the field. An element's sites are numbered in the structure's order.", "The listed frequencies are harmonic, at Γ and transverse, with each degenerate set given once. Stability away from Γ wasn't calculated."], "caution": "Some of these results are doubtful; see the notes after them.", "values": {"static_permittivity": 22.1, "electronic_permittivity": 11.3, "ionic_permittivity": 10.9, "refractive_index": 3.36, "principal_refractive_indices": [2.791, 3.53, 3.68], "birefringence": 0.889, "reflectance_below_the_gap": 0.293, "electronic_polarisability_Å3_per_formula_unit": 49.6, "static_permittivity_tensor": [[24.3, 0, 2.5], [0, 23.8, 0], [2.5, 0, 18.4]], "electronic_permittivity_tensor": [[12.2, 0, 1.05], [0, 13.5, 0], [1.05, 0, 8.04]], "born_charges_e": [{"site": "Ba1", "mean": 1.79, "tensor": [[1.74, 0, 0.7], [0, 1.82, 0], [0.35, 0, 1.82]]}, {"site": "Ba2", "mean": 3.09, "tensor": [[3.3, 0, 0.29], [0, 3.65, 0], [-0.55, 0, 2.34]]}, {"site": "Ba3", "mean": 3.15, "tensor": [[3.04, 0, 0.33], [0, 2.78, 0], [0.34, 0, 3.63]]}, {"site": "Ba4", "mean": 2.33, "tensor": [[2.91, 0.21, -0.02], [0.84, 2.1, -0.15], [0.11, -0.33, 1.97]]}, {"site": "Cr", "mean": 2.35, "tensor": [[2.63, 0, -0.06], [0, 2.28, 0], [0.12, 0, 2.14]]}, {"site": "N1", "mean": -4.23, "tensor": [[-4.71, 0, -0.34], [0, -4.1, 0], [-0.27, 0, -3.9]]}, {"site": "N2", "mean": -2.63, "tensor": [[-2.07, -0.02, -0.12], [-0.25, -2.55, -0.67], [-0.06, -1.62, -3.26]]}, {"site": "N3", "mean": -2.77, "tensor": [[-3.83, 1.02, -0.33], [1.03, -2.76, -0.32], [-0.04, 0.14, -1.73]]}], "infrared_active_frequencies_cm-1": [70, 73, 76, 81, 90, 91, 96, 102, 113, 121, 128, 134, 169, 179, 179, 207, 231, 231, 246, 274, 321, 386, 430, 442, 445, 466, 730, 741, 766, 842], "permittivity_that_each_adds": [0.02, 0.08, 0.04, 0.43, 0.63, 0.0, 0.09, 0.23, 0.05, 0.04, 0.06, 0.05, 1.53, 1.38, 0.44, 2.36, 0.21, 1.38, 0.03, 0.28, 0.84, 0.0, 0.07, 0.01, 0.01, 0.02, 0.18, 0.22, 0.19, 0.0], "other_optical_frequencies_cm-1": [67, 69, 72, 73, 82, 83, 84, 100, 100, 103, 108, 116, 123, 128, 143, 159, 161, 192, 199, 222, 252, 270, 272, 347, 391, 423, 431, 439, 480, 733, 748, 757, 844], "highest_polar_longitudinal_frequency_cm-1": 842}, "structure": {"cell": {"a": 10.524, "b": 11.676, "c": 9.368, "beta": 111.1}, "sites": [["Ba", "4i", 0.0758, 0, 0.2019], ["Ba", "4i", 0.3363, 0, 0.0065], ["Ba", "4i", 0.3873, 0, 0.6157], ["Ba", "8j", 0.1705, 0.2647, 0.7562], ["Cr", "4g", 0, 0.2424, 0], ["N", "4i", 0.3496, 0, 0.3111], ["N", "8j", 0.0589, 0.3281, 0.1622], ["N", "8j", 0.1299, 0.1535, 0.9922]], "relaxed_in": "r²SCAN+rVV10", "starting_structure": "a calculated one from the Materials Project"}, "ground_state": {"method": "r²SCAN+rVV10", "program": "dft", "energy_above_hull_meV_per_atom": 0, "magnetic_order": "none"}, "notes_on_the_results": {"notes": ["The least direct gap is only 0.38 eV in r²SCAN, whose gaps are usually too narrow, so the electronic permittivity and the figures that follow from it may be too large. In our tests r²SCAN's ε∞ was 7% above measurement in GaAs, but 29% in Cu₂O, whose band edge has d states.", "Of the 10.9 that the ions add to the mean permittivity, 2.36 comes from the vibration at 207 cm⁻¹ (kinetic energy 58% N, 24% Cr and 18% Ba), 1.53 from that at 169 cm⁻¹ (61% N, 22% Cr and 17% Ba) and 1.38 from that at 179 cm⁻¹ (47% N, 35% Cr and 18% Ba). The lowest vibration that adds 0.1 or more is at 81 cm⁻¹ (98% Ba), and adds 0.43. The polar vibrations' mean frequency, weighted by what each adds and taken over inverse squares, is 161 cm⁻¹.", "The lowest optical vibration's kinetic energy is 96% Ba, and the highest one's 100% N.", "With so narrow a gap the electronic permittivity can be far off.", "The structure's symmetry forbids piezoelectricity.", "The remaining notes are on the crystal's structure and ground state.", "In r²SCAN+rVV10, a gap as narrow as this crystal's is often half the real one, or less."]}, "run_times": {"this_property": ["r²SCAN+rVV10 finite-difference Γ-point phonons with their ground state (22 atoms, 96 k-points): 16 min on 16 vCPUs (AMD EPYC).", "r²SCAN DFPT permittivity and Born charges with their ground state (22 atoms, 96 k-points, further k-points of its own for the field's response): 10 min on 16 vCPUs (AMD EPYC).", "Together these used 7.1 vCPU-hours."]}}